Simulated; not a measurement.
{"formula": "Ag3Sn2Si3P6", "space_group": "I-43m", "property": "point defect", "of": {"defect": "S on P's site"}, "method": {"name": "HSE06 supercell at one k-point, with the atoms held where r²SCAN left them after a search in PBEsol, and corrected for its size", "program": "VASP 6.6.1, with our DFT code for the band gap and the permittivities, our DFT code for the step to the valence-band top, and pydefect 0.10.1 for the correction", "known_error": "Twenty donors' levels were 0.13 eV from measured ones on average, but the eight deeper than 0.1 eV were 0.3 off and the worst 1.2. Any check of this hybrid's levels against measurement, here or in the notes, used r²SCAN's step from the supercell's highest filled level to the valence-band top. None was repeated with the hybrid's own step, which is used here. That step is calculated in our DFT code, and is taken to be the same in VASP."}, "notes": ["Charges from +1 to −1 were calculated, in a supercell of 56 atoms whose images lie 10.4 Å apart. There, at one mean-value k-point, away from Γ, VASP relaxed twelve defect structures with PBEsol, and then, with r²SCAN, the best at each charge that the defect held. A relaxation stops, often at its first step in the second functional, once it is predicted to gain under 4 meV more in the first or 8 meV in the second, and that gain is counted. One that runs out of steps may have up to 50 meV left. The size correction (after Kumagai and Oba) uses a static permittivity of 19.6, from our DFT code's perturbation theory with r²SCAN. That functional gives this crystal a direct gap of only 0.40 eV, so the permittivity is a rough one, from a coarse k-mesh that avoids the points of high symmetry.", "Only the nearest neighbours are listed, so longer bonds may be left out."], "caution": "Some of these results are doubtful; see the notes after them.", "values": {"host_band_gap_eV": 0.51, "stable_charges": [1, 0, -1], "transition_levels": [{"charges": "+1/0", "above_valence_band_eV": 0.28, "below_conduction_band_eV": 0.23}, {"charges": "0/-1", "above_valence_band_eV": 0.46, "below_conduction_band_eV": 0.05}]}, "structure": {"cell": {"a": 10.407}, "sites": [["Ag", "12e", 0.1966, 0, 0], ["Sn", "8c", 0.2053, 0.2053, 0.2053], ["Si", "12d", 0.25, 0.5, 0], ["P", "24g", 0.1257, 0.1257, 0.6266]], "relaxed_in": "r²SCAN", "starting_structure": "a measured one from the Crystallography Open Database"}, "ground_state": {"method": "r²SCAN", "program": "our DFT code", "energy_above_hull_meV_per_atom": 0, "magnetic_order": "none"}, "notes_on_the_results": {"notes": ["VASP then ran HSE06 on three of the defect's structures and on the perfect cell, with the atoms held. Those are the states that were stable in r²SCAN or might become so, and the hybrid hasn't tested any other charge. The valence-band top is the perfect cell's highest level, moved by HSE06's own step from its k-point to the true top, and the gap of 0.5 eV is HSE06's by our DFT code. These values leave out spin–orbit coupling, which hardly changes the ground state's gap. The step from the perfect cell's highest filled level to the valence-band top is 0.09 eV, by two HSE06 runs in our DFT code on r²SCAN's structures: the perfect supercell at its one k-point, and the crystal's own cell on a k-mesh. Having only one k-point shifts that level, usually downwards through the exact exchange, and counting the step from it cancels that error.", "As the Fermi level rises through the gap, the defect's charge goes from +1 to 0, then −1. (+1/0) lies 0.28 eV above the valence-band top and 0.23 eV below the conduction-band bottom. (0/−1) lies 0.46 eV above the valence-band top and 0.05 eV below the conduction-band bottom.", "Counting from the valence-band top, the study from r²SCAN's energies, in the same gap, has (+1/0) at 0.31 eV; (0/−1) at 0.49 eV.", "At a charge of +1, it has 2 Si at 2.25 Å and 1 Sn at 2.74 Å, where P had 2 Si at 2.26 Å, 1 Ag at 2.61 Å and 1 Sn at 2.62 Å (of which 1 Ag is now 2.93 Å away). At a charge of 0, with one unpaired electron and 37% of the atoms' spin on one Sn, it has 2 Si at 2.23 Å, where P had 2 Si at 2.26 Å, 1 Ag at 2.61 Å and 1 Sn at 2.62 Å (of which 1 Ag is now 2.86 Å away and 1 Sn is now 2.95 Å away). At a charge of −1, it has 1 Si at 2.14 Å and 1 Sn at 2.59 Å, where P had 2 Si at 2.26 Å, 1 Ag at 2.61 Å and 1 Sn at 2.62 Å (of which 1 Ag is now 2.81 Å away and 1 Si is now 3.38 Å away), and one Si atom has moved 1.1 Å away from the defect's site.", "The charge 0 is stable by only 0.09 eV, which is within this method's error, so it may not be stable at all. The level (0/−1) lies so near the conduction-band bottom that the charge −1 may not be stable.", "The remaining notes are on the crystal's structure and ground state.", "In r²SCAN, a gap as narrow as this crystal's is often half the real one, or less."]}, "run_times": {"this_property": ["Our DFT code, r²SCAN single point (28 atoms, 3×3×3 k-mesh): 10 s on 4 vCPUs (Intel Xeon 6975P-C).", "Our DFT code, HSE06 single point with band energies (28 atoms, 3×3×3 k-mesh, bands at 2 k-points): 2.4 min on 16 vCPUs (AMD EPYC).", "Our DFT code, r²SCAN single point with band energies (28 atoms, 32 k-points, bands at 4 k-points): 20 s on 4 vCPUs (AMD EPYC 9R45).", "Our DFT code, r²SCAN DFPT permittivity and Born charges with their ground state (28 atoms, 3×3×3 k-mesh): 5.4 min on 16 vCPUs (AMD EPYC).", "Our DFT code, r²SCAN DFPT Γ-point phonons with their ground state (28 atoms, 3×3×3 k-mesh): 3.0 min on one H100 GPU.", "pydefect, finite-size charge corrections, 13 runs: 2 to 3 s each on 4 vCPUs (AMD EPYC), summing to 35 s.", "Our DFT code, HSE06 single point of the perfect supercell for the step to the valence-band top (56 atoms, 1 k-point): 21 s on 16 vCPUs (Intel Xeon).", "Our DFT code, HSE06 single point with band edges for the step to the valence-band top (28 atoms, 64 k-points): 83 s on 16 vCPUs (Intel Xeon).", "Its runs, timed or not, include those on the perfect crystal, and the semilocal search for the defect's structures."]}}